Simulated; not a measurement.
{"series": "Capture at the levels of Fe_Ga–Si_Ga in β-Ga₂O₃", "what_changes": "the charge", "about": "These values are gathered from the members' own records, and the series may have further members that aren't given here. A pair of members is compared in the methods that have both. The methods disagree on it if two put it in opposite orders, each by more than any stated margin, and it's otherwise too close to tell if one is within that margin. Signs are counted likewise. A percentage is null where the mean size is within the margin. Agreement between methods doesn't show that they're right.", "quantities": [{"quantity": "the level above the valence band, in eV", "methods_and_checks": ["DFT, in supercells of 120 to 224 sites, with the screened hybrid HSE06, r²SCAN with 1/ε∞ of exact exchange (DD-r²SCAN), the middle-range hybrid HISS and plain r²SCAN. Each has its own band edges and its own curves, along the line between the two charges' minima. A small v is a vacancy. HSE06's levels passed their lab check, missing 55 measured ones, mostly in Si, Ge and GaN, by 0.13 eV on average (10% of the gap), while HISS's and r²SCAN's failed it. HSE06's differences within a host missed by 0.14 eV, nearly their own mean size, its only three in oxides were about 0.4 eV too shallow, and no gate oxide or silicon nitride was checked."], "members": [{"member": "(+2/+1)", "note": "Its own record has further notes.", "HSE06": 0.41, "DD-r²SCAN": 0.65, "HISS": 0.56, "r²SCAN": 0.26}, {"member": "(+1/0)", "HSE06": 3.32, "DD-r²SCAN": 4.12, "HISS": 3.63, "r²SCAN": 2.77}], "agreement": {"margin": 0.03, "all methods": {"on_each_member's_sign": {"disagree": 0}, "on_each_pair's_order": {"disagree": 0}}, "DD-r²SCAN against HSE06": {"on_each_member's_sign": {"disagree": 0}, "on_each_pair's_order": {"disagree": 0}, "mean_difference": 0.52, "mean_absolute_difference_as_percent_of_the_mean_size": 27.9, "mean_absolute_difference_in_changes_between_members_as_percent_of_their_mean_size": 19.2}, "HISS against HSE06": {"on_each_member's_sign": {"disagree": 0}, "on_each_pair's_order": {"disagree": 0}, "mean_difference": 0.23, "mean_absolute_difference_as_percent_of_the_mean_size": 12.3, "mean_absolute_difference_in_changes_between_members_as_percent_of_their_mean_size": 5.5}, "r²SCAN against HSE06": {"on_each_member's_sign": {"disagree": 0}, "on_each_pair's_order": {"disagree": 0}, "mean_difference": -0.35, "mean_absolute_difference_as_percent_of_the_mean_size": 18.8, "mean_absolute_difference_in_changes_between_members_as_percent_of_their_mean_size": 13.7}}}, {"quantity": "the mean of the two charges' relaxation energies, in eV", "methods_and_checks": ["DFT, in supercells of 120 to 224 sites, with the screened hybrid HSE06, r²SCAN with 1/ε∞ of exact exchange (DD-r²SCAN), the middle-range hybrid HISS and plain r²SCAN. Each has its own band edges and its own curves, along the line between the two charges' minima. A small v is a vacancy. These missed their lab check: 20 in HSE06, mostly in GaN, were too large by 0.17 eV on average (53% of their mean), as an offset and not a factor, though changes within a host were good to 28%."], "members": [{"member": "(+2/+1)", "note": "Its own record has further notes. r²SCAN's rests on an extended curve.", "HSE06": 1.07, "DD-r²SCAN": 1.06, "HISS": 1.19, "r²SCAN": 0.96}, {"member": "(+1/0)", "HSE06": 0.96, "DD-r²SCAN": 1.04, "HISS": 1.07, "r²SCAN": 0.75}], "agreement": {"margin": 0.03, "all methods": {"on_each_member's_sign": {"disagree": 0}, "on_each_pair's_order": {"agree": 0, "disagree": 0}}, "DD-r²SCAN against HSE06": {"on_each_member's_sign": {"disagree": 0}, "on_each_pair's_order": {"agree": 0, "disagree": 0}, "mean_difference": 0.035, "mean_absolute_difference_as_percent_of_the_mean_size": 4.4, "mean_absolute_difference_in_changes_between_members_as_percent_of_their_mean_size": 81.8}, "HISS against HSE06": {"on_each_member's_sign": {"disagree": 0}, "on_each_pair's_order": {"disagree": 0}, "mean_difference": 0.115, "mean_absolute_difference_as_percent_of_the_mean_size": 11.3, "mean_absolute_difference_in_changes_between_members_as_percent_of_their_mean_size": 9.1}, "r²SCAN against HSE06": {"on_each_member's_sign": {"disagree": 0}, "on_each_pair's_order": {"disagree": 0}, "mean_difference": -0.16, "mean_absolute_difference_as_percent_of_the_mean_size": 15.8, "mean_absolute_difference_in_changes_between_members_as_percent_of_their_mean_size": 90.9}}}, {"quantity": "the classical barrier to capturing an electron, in eV, where the level is in the gap and the curves give one under 2.5", "methods_and_checks": ["DFT, in supercells of 120 to 224 sites, with the screened hybrid HSE06, r²SCAN with 1/ε∞ of exact exchange (DD-r²SCAN), the middle-range hybrid HISS and plain r²SCAN. Each has its own band edges and its own curves, along the line between the two charges' minima. A small v is a vacancy. These missed their lab check: half of 16 in HSE06 were 0.12 to 2.3 eV where the measured activation energy is under 0.09, so a high one doesn't show that the real capture is slow."], "members": [{"member": "(+2/+1)", "note": "Its own record has further notes."}, {"member": "(+1/0)", "HSE06": 0.0, "DD-r²SCAN": 0.04, "r²SCAN": 0.07}]}, {"quantity": "the classical barrier to capturing a hole, in eV, where the level is in the gap and the curves give one under 2.5", "methods_and_checks": ["DFT, in supercells of 120 to 224 sites, with the screened hybrid HSE06, r²SCAN with 1/ε∞ of exact exchange (DD-r²SCAN), the middle-range hybrid HISS and plain r²SCAN. Each has its own band edges and its own curves, along the line between the two charges' minima. A small v is a vacancy. These missed their lab check: half of 16 in HSE06 were 0.12 to 2.3 eV where the measured activation energy is under 0.09, so a high one doesn't show that the real capture is slow."], "members": [{"member": "(+2/+1)", "note": "Its own record has further notes.", "HSE06": 0.09, "DD-r²SCAN": 0.03, "HISS": 0.07}, {"member": "(+1/0)"}]}]}